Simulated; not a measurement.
{"formula": "Ce2CrN3", "space_group": "Immm", "property": "electric field gradients and quadrupole couplings", "method": {"name": "r²SCAN", "program": "dft", "known_error": "In our tests on 74 crystals, none a known magnet or with a U, 83 quadrupole couplings lay typically 10% from the measured ones, but small ones can be far off, and in four salts with nearly degenerate d orbitals Fe's Mössbauer splittings were mostly 1.6 to 3 times too large."}, "notes": ["The gradients are for atoms at rest. Vzz is the tensor's principal value of largest size. A coupling is the size of eQVzz/h, for the isotope's tabulated quadrupole moment Q (Stone, IAEA, INDC(NDS)-0833, 2021). A site's number counts its element's sites in the structure's order.", "Spin–orbit coupling is left out, which can move the gradients at and beside Ce. In our tests it moved some heavy elements' by next to nothing, and Bi's in Bi₂Se₃ by over half.", "The gradients are those of the magnetic state, whose order, uneven filling of the orbitals or slight distortion can give a site a gradient or an asymmetry that the structure's symmetry forbids. Where it makes a site's atoms differ, the largest is given. An NQR line leaves out the hyperfine field of that order, which would split it.", "The remaining notes are on the crystal's structure and ground state.", "r²SCAN leaves the 4f electron of trivalent Ce at the Fermi level, which can make an insulator a metal. A partly filled 4f shell has several states in r²SCAN, and a calculation can end in one that is up to 0.1 eV per atom above the lowest.", "r²SCAN can give a metal moments that are too large, or that the real one lacks, and can choose the wrong order."], "caution": "Some of these results are doubtful; see the notes after them.", "structure": {"cell": {"a": 3.425, "b": 3.831, "c": 12.476}, "sites": [["Ce", "4i", 0, 0, 0.354], ["Cr", "2a", 0, 0, 0], ["N", "2d", 0.5, 0, 0.5], ["N", "4i", 0, 0, 0.1662]], "relaxed_in": "r²SCAN", "starting_structure": "a calculated one from the Materials Project"}, "values": {"sites": {"Ce": {"Vzz_1e21_V_per_m2": null}, "Cr": {"Vzz_1e21_V_per_m2": -9.03, "asymmetry": 0.92, "isotope": "53Cr", "quadrupole_coupling_size_MHz": 32.8, "highest_NQR_line_MHz": 18.6}, "N1": {"Vzz_1e21_V_per_m2": -1.05, "asymmetry": 0.65, "Vzz_axis": "along b (towards a neighbouring Cr)", "isotope": "14N", "quadrupole_coupling_size_MHz": 0.52, "highest_NQR_line_MHz": 0.475}, "N2": {"Vzz_1e21_V_per_m2": -0.5, "asymmetry": 0.17, "Vzz_axis": "along c (towards a neighbouring Cr)", "isotope": "14N", "quadrupole_coupling_size_MHz": 0.245, "highest_NQR_line_MHz": 0.194}}}, "ground_state": {"method": "r²SCAN", "program": "dft", "energy_above_hull_meV_per_atom": 0, "magnetic_order": "antiferromagnetic"}, "notes_on_the_results": {"notes": ["In 10²¹ V/m², Vzz comes out as −8.62 (asymmetry 0.25) at Ce. That isn't given as a value, since the f shell may be partly filled, and this calculation can't be relied on for which of its orbitals are filled.", "By Löwdin's projections, N1's p orbital along the axis of Vzz holds 1.41 electrons, and the two across it 1.35 each on average; N2's p orbital along the axis of Vzz holds 1.37 electrons, and the two across it 1.35 each on average. These counts move charge from anions to cations, so they compare only between sites with like neighbours, and to about 0.03 electron. In our tests an imbalance of under 0.2 electron followed the gradient poorly.", "At Cr, a coarser mesh of k-points may change the gradient by up to a quarter, or by 0.04 × 10²¹ V/m² where it is small.", "Where the asymmetry is near 1, Vzz's sign and axis say little."]}, "run_times": {"this_property": ["r²SCAN single point with electric field gradients, 2 runs (12 atoms, spin-polarised): 72 s (512 k-points) and 1.9 min (1,280 k-points) on 16 vCPUs (AMD EPYC).", "r²SCAN single point (12 atoms, 512 k-points, spin-polarised): 50 s on 16 vCPUs (AMD EPYC).", "Together these used 63 vCPU-minutes."]}}